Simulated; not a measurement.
{"title": "H* + Cl* → HCl(g), at neighbouring atoms of two dimers in one row (Ge–H and Sn–Cl) on otherwise H-covered Ge(001)-2×1", "sort": "recombinative desorption", "process": "epitaxy on Ge from the vapour, or its doping, pretreatment or contamination", "equation": "H* + Cl* → HCl(g)", "surface": "H-covered Ge(001)-2×1: rows of dimers, eight to a cell. Each dangling bond bears H, except at the reacting site. The site is neighbouring atoms of two dimers in one row (Ge and Sn), of which the first bears H and the second Cl. In the equation, * marks a group on the surface.", "series": [{"series": "recombinative desorption, as the reaction changes (crystal: Ge; face: (001)-2×1; cover of the other sites: H; site: neighbouring atoms of two dimers in one row; site's atoms: Ge and Sn)", "what_changes": "the reaction", "here": "H* + Cl* → HCl(g), at neighbouring atoms of two dimers in one row (Ge–H and Sn–Cl)"}, {"series": "recombinative desorption, as the site changes (reaction: H* + Cl* → HCl(g); crystal: Ge; face: (001)-2×1; cover of the other sites: H; site's atoms: Ge and Sn)", "what_changes": "the site", "here": "at neighbouring atoms of two dimers in one row (Ge–H and Sn–Cl)"}, {"series": "recombinative desorption, as the cover of the other sites changes (reaction: H* + Cl* → HCl(g); crystal: Ge; face: (001)-2×1; at neighbouring atoms of two dimers in one row (Ge–H and Sn–Cl))", "what_changes": "the cover of the other sites", "here": "H"}], "method": {"slab": "The slab has 7 atomic layers, and was built at the bulk's r²SCAN+rVV10 lattice constants. Its lowest two layers are held, as is the underside's ending of H. The top's reconstruction and cover were chosen, and weren't tested against others. For this record DFT relaxed all but the 64 held atoms of the slab's 160 (SnGe₁₁₁H₄₇Cl), in a periodic cell of 16.00 by 16.00 Å at 90° (2.56 nm²) that is 25 Å high.", "dft": "Plane-wave PAW DFT in our DFT code, with a cutoff of 510 eV (around which the plane waves fade out), the single k-point (0.25, 0.25), Gaussian smearing of 0.02 eV and a dipole correction. Each gas is one molecule in a box, at the same cutoff. Structures were converged on r²SCAN+rVV10's own forces, to 0.03 eV/Å unless a doubt says otherwise, by our optimiser, in which a learned potential only chooses the next point. Each energy is then a single point with a search for lower electronic states, magnetic ones included. The values in HSE06-D3(BJ), rev-vdW-DF2 and RPBE are such single points on r²SCAN+rVV10's structures, and not those methods' own minima or saddles. RPBE has no dispersion term, so can put a state that dispersion binds, as it does a large adsorbed molecule, far too high.", "search": "Paths were searched with the potential PET-MAD (PET-MAD-S 1.6, learned from r²SCAN without spin), with D3(BJ) added. From 1 choice of reacting atoms it relaxed 95 poses with the bonds half made, tried to climb from 1 of them to saddles, and drove the bonds from 10 other starts, and found 11 paths, repeats included. One of the lowest paths was then tried in DFT. A lower path, or another reaction altogether, may exist.", "clusters": "A value “on a cluster” is the slab's in HSE06-D3(BJ), plus the named method's less HSE06-D3(BJ)'s on H15ClGe8Sn, which is cut from each structure around the reacting atoms, with H on its 12 cut bonds. A gas is its own cluster. Those runs are our DFT code's, all-electron and scalar-relativistic, with the functionals in x2c-TZVPPall with added diffuse functions, and with no counterpoise correction. Whatever the cluster leaves out, such as most of a molecule's binding by dispersion, stays the hybrid's. As a test of the cut, the change from r²SCAN+rVV10 to HSE06-D3(BJ) in the reaction energy differs by 0.00 eV between cluster and slab, or 0% of that value.", "zero_point_terms": "They are harmonic, from the vibrations of 11 atoms at and around the reacting bonds, with all the others held. Each is for r²SCAN+rVV10's own states, and needn't suit a method whose value is between others."}, "known_errors": ["This sort of step missed our check against measurements. Against 6 measured barriers to the desorption of H₂ from Si, Ge and diamond, and of HCl and HBr from Ge, with zero-point terms added and the lowest of our mechanisms for each, r²SCAN+rVV10 was off by 0.33 eV on average (15% of their mean size), and too high in 4. On the same structures the error was 0.34 eV (15%) in HSE06-D3(BJ), 0.43 eV (19%) in rev-vdW-DF2, 0.49 eV (21%) in RPBE. Of 8 differences over 0.3 eV between those cases, r²SCAN+rVV10 had the right sign in 8, and was off by 0.63 eV (39%) on average. Most of the references rest on desorption peaks with an assumed prefactor, and are uncertain by about 15%. The largest misses, on diamond, are each for one mechanism. ", "In 94 random steps of this kind, a second search with two to four times the tries found a path more than 0.1 eV lower, or one with no barrier, in 6, where barriers averaged 1.0 eV. Six slower ones hadn't ended, and neither search can find a mechanism that wasn't among its routes.", "On our structures, mostly of non-metals, VASP's single points repeated 133 of r²SCAN+rVV10's barriers to 0.008 eV on average (1% of their mean size), and 159 reaction energies to 0.012 eV (1%). A finer k-mesh moved such values by under 0.01 eV on average (under 1%), and by 0.17 eV at most.", "Energies are electronic ones, extrapolated to no smearing, with no zero-point, thermal or entropy terms and no spin–orbit coupling. They hold for this slab and coverage, and the slab's size wasn't varied for this case."], "reacting_bonds": {"site_and_mechanism": "the two groups join and leave", "bonds_to_form": ["H159–Cl160"], "bonds_to_break": ["Ge11–H159"], "bonds_free_to_break_or_stay": ["Sn15–Cl160"]}, "outcome": "No saddle was found. The atoms were dragged into the product's bonding, and fell out of it when they were let go. So as far as it was followed, the step needs only the rise to the products apart. The rest of the way to the gas wasn't calculated.", "values": [{"quantity": "rise with no saddle", "definition": "The energy of the products apart less that of the surface before the step. r²SCAN+rVV10 found no saddle on the way. The other methods didn't test for one.", "eV": {"r²SCAN+rVV10": 2.15, "HSE06-D3(BJ)": 2.13, "rev-vdW-DF2": 1.69, "RPBE": 1.45, "ωB97M-V on a cluster": 2.25}, "agreement": "The slab's 3 methods with dispersion span 0.46 eV, or 21% of r²SCAN+rVV10's value.", "zero_point_term_to_add_eV": {"r²SCAN+rVV10": -0.06}}, {"quantity": "reaction energy", "definition": "The energy of the products apart less that of the surface before the step. It's negative where the step releases energy. The surface after is the lowest of 3 relaxed forms.", "eV": {"r²SCAN+rVV10": 2.15, "HSE06-D3(BJ)": 2.13, "rev-vdW-DF2": 1.69, "RPBE": 1.45, "ωB97M-V on a cluster": 2.25}, "agreement": "The slab's 3 methods with dispersion agree on the sign, and span 0.46 eV, or 21% of r²SCAN+rVV10's value. RPBE, without dispersion, has the same sign as r²SCAN+rVV10.", "zero_point_term_to_add_eV": {"r²SCAN+rVV10": -0.06}}], "states": {"about": "All of these are r²SCAN+rVV10's, unless a key names another method. An atom's number is its place in the cell, and a bonded neighbour is any atom within about 1.3 times the sum of the covalent radii, which at a saddle can be a mere contact. Energies count from the surface before the step, with any arriving gas far away. Stiff vibrations are the harmonic ones above 1300 cm⁻¹, of the atoms around the reacting bonds alone. Bader's charges are left out where their basins were doubtful, and on a slab with covalent bonds between like atoms, where their signs can mislead. Löwdin's are on another scale, and are too positive by the electrons that their orbitals miss, as their mean shows. A slab's gap and edges are those of the whole thin slab at its k-points, surface states and underside included, so they aren't the material's own. Those points omit Γ, so they can overstate even the slab's gap, and serve only to compare states. Where a molecule has no bound empty level, its LUMO is a state of its box. The dipole is the whole cell's, and is positive where its positive end is on top.", "in_order": [{"state": "the surface before the step", "is": "a minimum", "energy_eV": 0.0, "lengths_Å": {"H159–Cl160": 4.15, "Ge11–H159": 1.54, "Sn15–Cl160": 2.37}, "stiff_vibrations_per_cm": [2055, 2064, 2066], "bonded_neighbours_Å": {"Ge11": "H159 1.54, Ge27 2.43, Ge23 2.43, Ge12 2.50", "Sn15": "Cl160 2.37, Ge31 2.61, Ge27 2.61, Ge16 2.67", "H159": "Ge11 1.54", "Cl160": "Sn15 2.37"}, "loewdin_charges_e": {"Ge11": 0.1, "Sn15": 0.56, "H159": -0.01, "Cl160": -0.34, "mean of all atoms": 0.03}, "gap_eV": {"r²SCAN+rVV10": 1.78, "HSE06-D3(BJ)": 2.17}, "band_edges_from_the_vacuum_eV": {"r²SCAN+rVV10": {"highest_filled": -5.31, "lowest_empty": -3.53}, "HSE06-D3(BJ)": {"highest_filled": -5.49, "lowest_empty": -3.32}}, "dipole_e_Å": -0.09}, {"state": "the path's start", "is": "a minimum", "energy_eV": 0.0, "lengths_Å": {"H159–Cl160": 4.15, "Ge11–H159": 1.54, "Sn15–Cl160": 2.37}}, {"state": "the path's end", "is": "no minimum, but the point to which the atoms were dragged", "energy_eV": 2.08, "lengths_Å": {"H159–Cl160": 1.29, "Ge11–H159": 3.35, "Sn15–Cl160": 4.11}}, {"state": "the surface after the step", "is": "a minimum", "stiff_vibrations_per_cm": [2020, 2049], "bonded_neighbours_Å": {"Ge11": "Ge27 2.40, Ge23 2.41, Ge12 2.51", "Sn15": "Ge31 2.71, Ge27 2.71, Ge16 2.77"}, "loewdin_charges_e": {"Ge11": 0.2, "Sn15": 0.08, "mean of all atoms": 0.03}, "gap_eV": {"r²SCAN+rVV10": 0.89, "HSE06-D3(BJ)": 1.24}, "band_edges_from_the_vacuum_eV": {"r²SCAN+rVV10": {"highest_filled": -5.06, "lowest_empty": -4.18}, "HSE06-D3(BJ)": {"highest_filled": -5.2, "lowest_empty": -3.97}}, "dipole_e_Å": 0.15}, {"state": "the leaving gas", "is": "a molecule of HCl", "lengths_Å": {"H159–Cl160": 1.28}, "stiff_vibrations_per_cm": [2969], "bonded_neighbours_Å": {"H159": "Cl160 1.28", "Cl160": "H159 1.28"}, "loewdin_charges_e": {"H159": 0.28, "Cl160": -0.19, "mean of all atoms": 0.05}, "homo_lumo_gap_eV": {"r²SCAN+rVV10": 7.77, "HSE06-D3(BJ)": 8.29}}]}, "structures": {"about": "Positions in Å of the reacting groups and the atoms that hold them, with the vacuum along +z. The slab is periodic in its plane, so two bonded atoms may be printed a cell apart. The minima and saddles are r²SCAN+rVV10's.", "the path's start": "Ge11 8.76 7.94 15.34; Ge12 11.25 7.99 15.34; Sn15 8.76 12.00 15.46; Ge16 11.43 12.00 15.39; Ge23 8.12 5.98 14.06; Ge27 8.08 9.90 14.07; Ge31 8.08 14.10 14.07; H159 8.21 7.96 16.78; Cl160 7.89 12.00 17.66", "the surface after the step": "Ge11 8.85 8.05 14.88; Ge12 11.32 8.02 15.27; Sn15 8.59 12.04 16.04; Ge16 11.30 12.03 15.46; Ge23 8.08 5.93 14.03; Ge27 8.06 10.19 14.13; Ge31 8.12 13.93 14.15"}, "run_times": ["relaxations with the learned potential PET-MAD and D3(BJ) (160 atoms): 52 s on 8 vCPUs (AMD EPYC).", "search for the step's paths with the learned potential PET-MAD and D3(BJ) (160 atoms): 1,060 s on 16 vCPUs (AMD EPYC).", "r²SCAN+rVV10 relaxation in our DFT code, with the learned potential PET-MAD choosing the steps, 7 runs (158 to 160 atoms): 122 to 1,274 s each on 16 vCPUs (AMD EPYC, Intel Xeon).", "r²SCAN+rVV10 single point in our DFT code, with a search for lower electronic states, 8 runs (158 to 160 atoms): 359 to 947 s each on 16 vCPUs (AMD EPYC, Intel Xeon).", "r²SCAN+rVV10 search for saddles and their ends in our DFT code, with the learned potential PET-MAD choosing the steps (160 atoms): 8,018 s on 16 vCPUs (AMD EPYC).", "r²SCAN+rVV10 relaxation of a molecule in our DFT code, with the learned potential PET-MAD choosing the steps (2 atoms): 24 s on 8 vCPUs (Intel Xeon).", "r²SCAN+rVV10 single point of a molecule in our DFT code, with a search for lower electronic states (2 atoms): 23 s on 8 vCPUs (Intel Xeon).", "rev-vdW-DF2 single point of a molecule in our DFT code, with a search for lower electronic states (2 atoms): 12 s on 8 vCPUs (AMD EPYC 9755).", "RPBE single point of a molecule in our DFT code, with a search for lower electronic states (2 atoms): 5 s on 8 vCPUs (AMD EPYC 9755).", "HSE06-D3(BJ) single point of a molecule in our DFT code, with a search for lower electronic states (2 atoms): 10 s on 8 vCPUs (AMD EPYC 9755).", "rev-vdW-DF2 single point in our DFT code, with a search for lower electronic states, 2 runs (158 to 160 atoms): 148 to 240 s each on 16 vCPUs (AMD EPYC, Intel Xeon 6975P-C).", "RPBE single point in our DFT code, with a search for lower electronic states, 2 runs (158 to 160 atoms): 253 to 314 s each on 16 vCPUs (AMD EPYC 9755, Intel Xeon).", "HSE06-D3(BJ) single point in our DFT code, with a search for lower electronic states, 2 runs (158 to 160 atoms): 37 to 41 s each on one H100.", "r²SCAN+rVV10 force constants by finite differences in our DFT code, 2 runs (158 to 160 atoms): 1,743 to 3,868 s each on 16 vCPUs (AMD EPYC, Intel Xeon).", "r²SCAN+rVV10 force constants by finite differences in our DFT code (2 atoms): 27 s on 8 vCPUs (AMD EPYC 9755).", "single points of a molecule or a capped cluster in HSE06-D3(BJ), ωB97M-V, r²SCAN+rVV10, in a triple-zeta basis, in our DFT code (25 atoms): 39 s on 16 vCPUs (Intel Xeon).", "single points of a molecule or a capped cluster in HSE06-D3(BJ), ωB97M-V, r²SCAN+rVV10, in a triple-zeta basis, in our DFT code, 2 runs (2 to 23 atoms): 4 to 62 s each on 8 vCPUs (AMD EPYC 9755)."]}